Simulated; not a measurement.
{"formula": "SrAl2Se4", "space_group": "Cccm", "property": "Seebeck coefficient against doping and temperature", "of": {"carriers": "electrons"}, "method": {"name": "Boltzmann equation at a constant relaxation time, on r²SCAN's bands with spin–orbit coupling and without rVV10", "program": "The DFT code and BoltzTraP2 26.3.1", "known_error": "In our only tests with gaps over 1 eV in r²SCAN, on three oxides and TiCoSb, whose gaps reach 2.2 eV, it fell short of all 14 measured coefficients, typically by a third. Our checks add no k-points between the lines that a note describes, so a value can occasionally be off by several times what they show, above all where many bands cross near an edge, as in a supercell."}, "notes": ["Each mass is that of one parabolic band with as many electrons and the same conductivity or Seebeck coefficient.", "The values without an axis are for grains of all orientations side by side.", "While one sign of carrier conducts, the coefficient depends on how the relaxation time changes with energy, and not on its length. The second set of values has scattering in proportion to the density of states, which in doped crystals missed measurements by more, nearly always falling short, and sometimes had the wrong sign.", "Doping only moves the Fermi level in the static crystal's bands, which is crude at 10²¹ per cm³. Phonon drag and polarons are left out, and whether the crystal can be so doped or so heated isn't calculated.", "The remaining notes are on the crystal's structure and ground state.", "The gap in r²SCAN+rVV10 is typically 20 to 30% too narrow, by our tests."], "values": {"net_doping_per_cm3": [1e+18, 1e+19, 1e+20, 1e+21], "seebeck_coefficient_microvolt_per_K": {"300 K": [-458, -270, -139, -55], "600 K": [-611, -415, -237, -97], "900 K": [-688, -490, -298, -130]}, "seebeck_coefficient_with_scattering_by_density_of_states_microvolt_per_K": {"300 K": [-378, -188, -48, 6], "600 K": [-488, -292, -119, -13], "900 K": [-567, -370, -183, -42]}, "seebeck_coefficient_by_axis_microvolt_per_K": {"a": {"300 K": [-463, -275, -145, -51], "600 K": [-614, -418, -238, -88], "900 K": [-684, -486, -294, -121]}, "b": {"300 K": [-465, -279, -154, -63], "600 K": [-634, -439, -260, -118], "900 K": [-714, -516, -324, -152]}, "c": {"300 K": [-448, -259, -123, -56], "600 K": [-593, -398, -223, -96], "900 K": [-676, -478, -289, -128]}}, "conductivity_over_relaxation_time_1e18_per_ohm_m_s": {"300 K": [0.049, 0.49, 4.9, 40], "600 K": [0.046, 0.46, 4.4, 34], "900 K": [0.037, 0.37, 3.6, 28]}, "conductivity_over_relaxation_time_by_axis_1e18_per_ohm_m_s": {"a": {"300 K": [0.069, 0.69, 7.2, 61], "600 K": [0.067, 0.67, 6.6, 50], "900 K": [0.054, 0.54, 5.3, 40]}, "b": {"300 K": [0.024, 0.24, 2.6, 26], "600 K": [0.025, 0.25, 2.6, 23], "900 K": [0.023, 0.23, 2.3, 20]}, "c": {"300 K": [0.055, 0.55, 5.0, 34], "600 K": [0.045, 0.45, 4.2, 29], "900 K": [0.034, 0.34, 3.3, 24]}}, "fermi_level_above_the_conduction_band_bottom_eV": {"300 K": [-0.06, 0.0, 0.1, 0.27], "600 K": [-0.21, -0.08, 0.05, 0.24], "900 K": [-0.39, -0.21, -0.02, 0.2]}, "conductivity_mass_in_electron_masses": {"300 K": [0.57, 0.57, 0.57, 0.7], "600 K": [0.62, 0.62, 0.64, 0.83], "900 K": [0.76, 0.76, 0.78, 1.0]}, "seebeck_mass_in_electron_masses": {"300 K": [0.76, 0.8, 1.2, 1.8], "600 K": [1.2, 1.3, 1.4, 1.7], "900 K": [1.5, 1.5, 1.6, 1.7]}, "highest_power_factor_over_relaxation_time_1e10_W_per_m_K2_s": {"300 K": 14, "600 K": 36, "900 K": 51}, "doping_at_that_power_factor_per_cm3": {"300 K": 5e+20, "600 K": 5e+20, "900 K": 6e+20}, "seebeck_coefficient_at_that_power_factor_microvolt_per_K": {"300 K": -81, "600 K": -138, "900 K": -164}, "with_a_coefficient_of_at_least_100_microvolt_per_K": {"highest_power_factor_over_relaxation_time_1e10_W_per_m_K2_s": {"300 K": 13}, "doping_at_that_power_factor_per_cm3": {"300 K": 3e+20}, "seebeck_coefficient_at_that_power_factor_microvolt_per_K": {"300 K": -101}}, "gap_of_these_bands_eV": 3.64}, "structure": {"cell": {"a": 6.204, "b": 10.927, "c": 10.959}, "sites": [["Sr", "4a", 0, 0, 0.25], ["Al", "8l", 0.001, 0.2591, 0], ["Se", "8k", 0.25, 0.25, 0.1672], ["Se", "8l", 0.2365, 0.9167, 0]], "relaxed_in": "r²SCAN+rVV10", "starting_structure": "a calculated one from the Materials Project"}, "ground_state": {"method": "r²SCAN+rVV10", "program": "dft", "energy_above_hull_meV_per_atom": 0, "magnetic_order": "none"}, "notes_on_the_results": {"notes": ["The bands have a gap of 3.64 eV, against a gap of 3.68 eV without spin–orbit coupling.", "Within 0.3 eV of their bottom, the conduction bands have minima at the zone-boundary point k = (0, 1, 0) (one valley), at a point near k = (0.54, 0.01, 0) (2 valleys, 0.09 eV higher), at Γ (one valley, 0.10 eV higher), at Γ (one valley, 0.17 eV higher) and further off at other points. Here k is in the reciprocal axes of the conventional cell. Valleys with a barrier of under 15 meV between them count as one. Where two bands cross, the interpolation can make the crossing look like a valley.", "The sums count the calculated bands' states within 1.2 eV of the band edges, with BoltzTraP2's limit on the Fermi function's argument (fd._FD_XMAX) set to 60. For the second set, our script finds the mean squared velocity at each energy in bins of 0.005 meV, on up to eight randomly shifted k-meshes.", "BoltzTraP2 interpolated the bands from 519 k-points that symmetry leaves distinct, and misses further points near the edges by about 1 meV. The crystal's lattice planes lie up to 11.0 Å apart, so each k-point near a band edge was put on a line of 12 across the zone, at right angles to those planes. As a check, the sums were repeated with lines of half as many, and with a Fourier series that is smoother from one line to the next, each time with other random shifts. That changes the given tables of Seebeck coefficients and conductivities by 5% or less, with a coefficient's size taken as at least 86 μV/K and at most 500.", "The highest power factor is sought among the dopings of 10¹⁷ to 10²¹ per cm³ that give the coefficient the carriers' own sign, and leave the Fermi level within 0.5 eV of the gap. At 300 K its coefficient is under 100 μV/K in size, so the carriers' own conduction of heat would leave a poor thermoelectric."]}, "run_times": {"this_property": ["r²SCAN single point, 2 runs (14 atoms): 10 s (32 k-points) and 17 s (108 k-points) on 4 vCPUs (AMD EPYC).", "r²SCAN single point with band energies (14 atoms, 32 k-points, bands at 57 k-points): 11 s on 16 vCPUs (AMD EPYC).", "r²SCAN single point with band energies (14 atoms, 32 k-points, bands at 26 k-points): 15 s on 4 vCPUs (AMD EPYC).", "r²SCAN+SOC single point with band energies, 5 runs (14 atoms, 32 k-points): from 27 s (bands at 26 k-points) to 3.5 min (bands at 141 k-points) on 16 vCPUs, summing to 8.4 min.", "BoltzTraP2, band interpolation and Boltzmann transport, 3 runs (14 atoms, 16 bands): from 17 s to 22 s (both of those: 519 irreducible k-points) on 4 vCPUs (Intel Xeon), summing to 58 s.", "BoltzTraP2, band interpolation and search for valleys (14 atoms, 16 bands, 243 irreducible k-points): 2 s on 4 vCPUs (Intel Xeon).", "Together these used 2.4 vCPU-hours."]}}